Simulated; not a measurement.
{"formula": "CsBaErO3", "space_group": "Cmcm", "property": "effective masses", "method": {"name": "r²SCAN without spin–orbit coupling or phonons, as the bare bands' conductivity masses, averaged over each edge's carriers at 300 K", "program": "Our DFT code and BoltzTraP2 26.3.1", "known_error": "We have no test with 4f electrons in the core, and in our tests against HSE06 with spin–orbit coupling, r²SCAN's mean masses were 8% off for the electrons of 12 semiconductors and 13% off for the holes of nine, which were mostly too light."}, "notes": ["A carrier's mass is the harmonic mean over directions.", "The distance to the next band is the least at one k-point, among the states within 0.1 eV of the edge.", "Real 4f levels, which are left out, can lie within the gap, and then take the place of a band edge.", "The remaining notes are on the crystal's structure and ground state.", "Er is calculated as trivalent, with its 4f electrons held in the core, so their moment and levels are left out. Its PAW file is pslibrary's, regenerated with an added f projector that was set by agreement with VASP.", "The gap in r²SCAN is usually too narrow, but the 4f levels that are left out, above all Pr's and Tb's, can really lie inside a wide gap, and make the real one narrower still."], "structure": {"cell": {"a": 6.441, "b": 12.931, "c": 6.24}, "sites": [["Cs", "4c", 0, 0.2482, 0.25], ["Ba", "4c", 0, 0.5857, 0.25], ["Er", "4c", 0, 0.944, 0.25], ["O", "4c", 0, 0.7825, 0.25], ["O", "8e", 0.2221, 0, 0]], "relaxed_in": "r²SCAN", "starting_structure": "a calculated one from the Alexandria database"}, "values": {"electron_mass_mₑ": 0.39, "electron_masses_by_direction_mₑ": {"along b": 0.33, "along c": 0.42, "along a": 0.42}, "electron_density_of_states_mass_mₑ": 0.38, "effective_density_of_conduction_states_at_300_K_per_cm3": 6e+18, "conduction_bottom_at": "Γ", "distance_to_the_next_conduction_band_eV": 0.7, "hole_mass_mₑ": 2.6, "hole_masses_by_direction_mₑ": {"along c": 1.7, "along a": 2.2, "along b": 7.8}, "hole_density_of_states_mass_mₑ": 5.8, "effective_density_of_valence_states_at_300_K_per_cm3": 3.5e+20, "valence_top_at": "Γ", "distance_to_the_next_valence_band_eV": 0.0}, "ground_state": {"method": "r²SCAN", "program": "our DFT code", "energy_above_hull_meV_per_atom": 0, "magnetic_order_without_4f_moments": "none"}, "run_times": {"this_property": ["Our DFT code, r²SCAN single point with band energies, 2 runs (12 atoms, 36 k-points): 13 s (bands at 42 k-points) and 19 s (bands at 67 k-points) on 4 vCPUs (Intel Xeon).", "Our DFT code, r²SCAN single point with band energies, 4 runs (12 atoms, 36 k-points): from 12 s (bands at 249 k-points) to 26 s (bands at 320 k-points) on 16 vCPUs (Intel Xeon), summing to 84 s.", "BoltzTraP2, band interpolation and Boltzmann transport (12 atoms, 7 bands, 542 irreducible k-points): 13 s on 4 vCPUs (AMD EPYC).", "Together these used 25 vCPU-minutes."]}}